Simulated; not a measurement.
{"formula": "Sc3Se2S2", "space_group": "C2/m", "property": "Bader charges", "method": {"name": "r²SCAN, with Bader's analysis of the density", "program": "our DFT code", "known_error": "In our tests on over 100 crystals, our DFT code's and VASP's mean charges of an element differed by 0.01 e in the median, and by about 0.3 e at most, in perchlorates, where our DFT code's match a calculation with all the electrons."}, "notes": ["A Bader charge is not an oxidation state: in a salt it's usually smaller, and in an alloy it also counts how the atoms share the space.", "Our own script averages the atoms' charges, and gives any maximum of the density on a bond between two like atoms of a non-metal or metalloid to those atoms.", "Electrons between the atoms, as in an electride, count as an atom's unless the density has a maximum there."], "values": {"mean_charges_e": {"Sc": 1.77, "Se": -1.33, "S": -1.32}, "mean_basin_volumes_Å3": {"Sc": 10.6, "Se": 31.4, "S": 28.8}}, "structure": {"cell": {"a": 12.706, "b": 3.797, "c": 6.491, "beta": 103.58}, "sites": [["Sc", "2a", 0, 0, 0], ["Sc", "4i", 0.2482, 0, 0.7378], ["Se", "4i", 0.3805, 0, 0.1399], ["S", "4i", 0.1357, 0, 0.3587]], "relaxed_in": "r²SCAN", "starting_structure": "a calculated one from the Alexandria database"}, "ground_state": {"method": "r²SCAN", "program": "our DFT code", "energy_above_hull_meV_per_atom": 14, "magnetic_order": "none"}, "notes_on_the_results": {"notes": ["The remaining notes are on the crystal's structure and ground state.", "Another structure of this formula, one from Alexandria in space group C2/m too but with its atoms arranged differently, lies 11 meV per atom below the crystal."]}, "run_times": {"this_property": ["Our DFT code, r²SCAN single point with Bader charges (7 atoms, 640 k-points): 13 s on 16 vCPUs (AMD EPYC)."]}}